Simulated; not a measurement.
{"formula": "BaI2", "space_group": "Pnma", "property": "the cohesive energy, and the share of it that comes from correlation", "method": {"name": "AFQMC on cohesion, starting from the crystal as relaxed in r²SCAN+rVV10", "program": "Our DFT code; VASP 6.6.1", "as_run": ["Our DFT code calculated the energy by auxiliary-field quantum Monte Carlo (AFQMC) for the structure that r²SCAN+rVV10 relaxed, in a supercell of 12 atoms at one k-point, with a basis made from PBEsol's orbitals. VASP carried it to the infinite crystal by the random-phase approximation (RPA) on Hartree–Fock orbitals."], "by_quantity": ["cohesive energy: AFQMC"], "in_general": "Auxiliary-field quantum Monte Carlo (AFQMC), without a constraint, in a supercell of up to 168 electrons, carried to the infinite crystal by Hartree–Fock and the random-phase approximation (RPA). It leaves out vibrations and spin–orbit coupling. Our DFT code does the random walk, with harder atomic datasets than a ground state's, at their own cutoff. VASP gives Hartree–Fock and the RPA. Our own scripts choose the supercells, extrapolate in the basis and the k-mesh, and add the parts.", "caveats": ["The error is judged from tests against measurements, the walk's noise and the supercell's shape."]}, "notes": ["Our DFT code calculated the energy by auxiliary-field quantum Monte Carlo (AFQMC) for the structure that r²SCAN+rVV10 relaxed, in a supercell of 12 atoms at one k-point, with a basis made from PBEsol's orbitals. VASP carried it to the infinite crystal by the random-phase approximation (RPA) on Hartree–Fock orbitals."], "caution": "Some of these results are doubtful; see the notes after them.", "structure": {"cell": {"a": 8.886, "b": 5.272, "c": 10.692}, "sites": [["Ba", "4c", 0.2493, 0.25, 0.1213], ["I", "4c", 0.027, 0.25, 0.8316], ["I", "4c", 0.1439, 0.25, 0.431]], "relaxed_in": "r²SCAN+rVV10", "starting_structure": "a measured one from the Crystallography Open Database"}, "values": {"cohesive_energy_by_AFQMC_in_eV_per_atom": 3.68, "correction_by_AFQMC_to_the_cohesive_energy_in_eV_per_atom": -0.13, "share_of_the_cohesive_energy_that_comes_from_correlation_in_%": 28}, "notes_on_the_results": {"notes": ["Cohesive energy by AFQMC: 3.68 ± 0.12 eV per atom, from free atoms that are calculated in the same way, without zero-point motion.", "r²SCAN+rVV10 itself gives 3.81 eV per atom, so the correction by AFQMC is −0.13 ± 0.12.", "That correction is under twice its error, so it doesn't quite settle whether the two methods disagree.", "On the same structure, Hartree–Fock gives 2.65 eV per atom, and with the RPA's correlation on its orbitals it gives 3.47. The walk adds 0.21 to that, since at a complete basis the RPA overstates the free atoms' correlation more than the crystal's. So correlation gives 28 ± 2% of the cohesive energy.", "All of these leave out spin–orbit coupling, which lowers a free atom of I. That would make a measured cohesive energy lower by up to about 0.21 eV per atom, which the error doesn't include.", "The error is judged from tests against measurements, the walk's noise and the supercell's shape. Much of it cancels between two forms of one formula, whose corrections have differed by about 0.02 eV per atom in our runs. The walk had 286 orbitals, and was carried to a complete basis by walking with more for each electron in the same cell. The last part of that way is by a rule that we fitted on smaller crystals and free atoms. It adds 0.56 eV per atom to the walk's correction of the crystal's energy by the RPA, which the free atoms' calculated part largely cancels."], "on_the_method": {"uncertainty_of_the_calculation": {"cohesive energy": "0.12 eV per atom"}}}, "run_times": {"this_calculation": ["Our DFT code, PBEsol ground state (12 atoms, 12 k-points): 4 s on 4 vCPUs (AMD EPYC).", "Our DFT code, free-projection AFQMC energy with its PBEsol orbitals (12 atoms, 1 k-point, 88 correlated electrons, 286 orbitals, statistical error of 0.6 meV per atom): 57 min on 32 vCPUs (Intel Xeon).", "Our DFT code, free-projection AFQMC energy with its PBEsol orbitals (12 atoms, 1 k-point, 88 correlated electrons, 528 orbitals, statistical error of 0.6 meV per atom): 71 min on 60 vCPUs (AMD EPYC)."]}}